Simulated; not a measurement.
{"formula": "AgV2O6", "space_group": "P-1", "property": "dielectric response", "method": {"name": "r²SCAN finite displacements for the vibrations and the Born charges, by forces and Berry phases, and HSE06 perturbation theory for the electronic permittivity, at 0 K, in its magnetic order", "program": "dft", "known_error": "In our tests of this method on magnetic insulators in which HSE06 gave a value, most of them with a U, the electronic permittivity was typically 5% from the measured one (12 crystals, whose mean errors reached 10%), and the static one typically 7% (15, many measured at room temperature, whose mean errors reached 21%), but no tested crystal had a moment on a 4d or 5d metal."}, "notes": ["Perturbation theory here doesn't take r²SCAN with spin, so the electronic permittivity is HSE06's, on the same structure.", "The indices and the reflectance, at normal incidence, hold well below the gap and above the vibrations, and the polarisability is by Clausius and Mossotti's relation. A single permittivity is a mean over directions, and the single index and the reflectance follow from the mean electronic permittivity. The principal indices are listed lowest first, and the birefringence is their spread.", "Tensors have x along a and y in the plane of a and b, and a Born tensor is that of the atom at its site's listed position, with a row for each direction of the field. An element's sites are numbered in the structure's order.", "The listed frequencies are harmonic, at Γ and transverse, with each degenerate set given once. Stability away from Γ wasn't calculated.", "The remaining notes are on the crystal's structure and ground state.", "r²SCAN can choose the wrong magnetic order, or give one to a crystal that really has none."], "caution": "Some of these results are doubtful; see the notes after them.", "structure": {"cell": {"a": 3.588, "b": 4.985, "c": 6.677, "alpha": 69.18, "beta": 87.1, "gamma": 69.72}, "sites": [["Ag", "1a", 0, 0, 0], ["V", "2i", 0.1712, 0.6275, 0.6398], ["O", "2i", 0.0142, 0.9533, 0.6991], ["O", "2i", 0.3109, 0.3908, 0.4337], ["O", "2i", 0.2815, 0.3469, 0.8779]], "relaxed_in": "r²SCAN", "starting_structure": "a calculated one, made by putting other elements into a structure from the Materials Project or the Crystallography Open Database and relaxing it with the learned potential PET-OMat"}, "values": {"static_permittivity": 19.5, "electronic_permittivity": 6.88, "ionic_permittivity": 12.6, "refractive_index": 2.62, "principal_refractive_indices": [2.312, 2.578, 2.94], "birefringence": 0.627, "reflectance_below_the_gap": 0.201, "electronic_polarisability_Å3_per_formula_unit": 16.5, "static_permittivity_tensor": [[27.4, 1.5, 0], [1.5, 18.9, 2.9], [0, 2.9, 12.1]], "electronic_permittivity_tensor": [[5.81, 0.76, -0.19], [0.76, 7.76, 1.08], [-0.19, 1.08, 7.07]], "born_charges_e": [{"site": "Ag", "mean": 2.45, "tensor": [[1.77, 0.29, -0.02], [0.57, 2.84, 1.04], [-0.14, 0.7, 2.73]]}, {"site": "V", "mean": 6.13, "tensor": [[6.75, 0.47, -0.46], [0.03, 6.67, -0.93], [0.05, 1.22, 4.96]]}, {"site": "O1", "mean": -2.5, "tensor": [[-0.81, -0.32, -0.1], [-0.02, -4.59, -1.0], [-0.13, -1.58, -2.1]]}, {"site": "O2", "mean": -2.99, "tensor": [[-5.61, 0, 0.1], [-0.03, -1.57, -0.55], [-0.02, -1.07, -1.78]]}, {"site": "O3", "mean": -1.86, "tensor": [[-1.21, -0.29, 0.46], [-0.26, -1.93, 1.96], [0.17, 1.07, -2.44]]}], "infrared_active_frequencies_cm-1": [116, 156, 181, 268, 274, 339, 365, 412, 468, 506, 723, 833], "permittivity_that_each_adds": [0.25, 0.32, 1.37, 0.34, 2.96, 1.14, 0.56, 0.22, 2.51, 1.04, 1.47, 0.42], "other_optical_frequencies_cm-1": [147, 166, 233, 248, 284, 302, 354, 442, 504, 686, 772, 884], "highest_polar_longitudinal_frequency_cm-1": 932}, "ground_state": {"method": "r²SCAN", "program": "dft", "energy_above_hull_meV_per_atom": 17, "magnetic_order": "antiferromagnetic"}, "notes_on_the_results": {"notes": ["Of the 12.6 that the ions add to the mean permittivity, 2.96 comes from the vibration at 274 cm⁻¹ (kinetic energy 77% O and 21% V), 2.51 from that at 468 cm⁻¹ (94% O) and 1.47 from that at 723 cm⁻¹ (78% O and 22% V). The lowest vibration that adds 0.1 or more is at 116 cm⁻¹ (62% Ag, 27% V and 11% O), and adds 0.25. The polar vibrations' mean frequency, weighted by what each adds and taken over inverse squares, is 288 cm⁻¹.", "The lowest optical vibration's kinetic energy is 62% Ag, 27% V and 11% O, and the highest one's 81% O and 19% V.", "Where the gap without exact exchange is narrow or closed, as it is here, HSE06's electronic permittivity can be far off.", "Whether it has a gap depends on its magnetic state, since it is a metal in at least one other that was tried.", "The structure's symmetry forbids piezoelectricity.", "For comparison, the crystal was relaxed again and calculated wholly in PBEsol, with a U of 5 eV on Ag and 2.4 eV on V. Its volume there is 0.1% larger. Its gap on the k-mesh is then 0.34 eV. That gives a mean electronic permittivity of 14.62 and a static one of 27.8, with the lowest vibration at 107 cm⁻¹. That relaxation, and any run in PBEsol with phonons or Berry phases, count in this record's times, but not in its values.", "The remaining notes are on the crystal's structure and ground state.", "The crystal's relaxation moved far from the starting structure.", "Without a U, the gap in r²SCAN of a compound with moments on an open d shell can be several times too narrow."]}, "run_times": {"this_property": ["r²SCAN finite-difference Γ-point phonons with their ground state (18 atoms, 210 k-points, spin-polarised): 28 min on 16 vCPUs (AMD EPYC).", "r²SCAN single point with Berry-phase polarisation, 15 runs (18 atoms, 288 k-points, spin-polarised): 92 s to 4.2 min each on 16 vCPUs, summing to 47 min.", "r²SCAN single point with Berry-phase polarisation, 13 runs (18 atoms, 288 k-points, spin-polarised): 27 to 29 s each on one H100 GPU, summing to 6.0 min.", "HSE06 single point (18 atoms, 45 k-points, spin-polarised): 40 s on 16 vCPUs (AMD EPYC).", "HSE06 DFPT permittivity and Born charges with their ground state (18 atoms, 45 k-points, spin-polarised): 34 min on 32 vCPUs (AMD EPYC).", "PBEsol+U single point, 3 runs (18 atoms, spin-polarised): from 7 s to 10 s (both of those: 36 k-points, light settings) on 4 vCPUs, summing to 27 s.", "PBEsol+U single point (18 atoms, 60 k-points, spin-polarised): 14 s on 16 vCPUs (Intel Xeon).", "PBEsol+U single point, 2 runs (18 atoms, spin-polarised): 3 s (210 k-points) and 4 s (256 k-points) on one H100 GPU.", "PBEsol+U search for the lowest filling of the orbitals, 2 runs (18 atoms, 12 k-points, spin-polarised, light settings): 4 to 5 s each on 4 vCPUs.", "PBEsol+U relaxation (18 atoms, 96 k-points, spin-polarised, 7 steps): 22 s on 16 vCPUs (AMD EPYC).", "PBEsol+U single point with band energies (18 atoms, 210 k-points, bands at 324 k-points, spin-polarised): 4 s on one H100 GPU.", "PBEsol+U single point with band energies, 2 runs (18 atoms, 210 k-points, spin-polarised): 16 s (bands at 76 k-points) and 17 s (bands at 15 k-points) on 16 vCPUs (Intel Xeon).", "PBEsol+U DFPT Γ-point phonons, permittivity and Born charges with their ground state (18 atoms, 210 k-points, 1,400-point k-mesh for the field's response in a reduced basis, spin-polarised): 68 min on 32 vCPUs (Intel Xeon).", "Together these used 74 vCPU-hours and 6.2 min of an H100."]}}